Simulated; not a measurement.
{"formula": "PbO", "space_group": "P6_3mc", "property": "effective masses", "method": {"name": "r²SCAN+rVV10 without spin–orbit coupling or phonons, as the bare bands' conductivity masses, averaged over each edge's carriers at 300 K", "program": "The DFT code and BoltzTraP2 26.3.1", "known_error": "In our tests against HSE06 with spin–orbit coupling, r²SCAN's mean masses were 8% off for the electrons of 12 semiconductors and 13% off for the holes of nine, which were mostly too light."}, "notes": ["A carrier's mass is the harmonic mean over directions.", "The distance to the next band is the least at one k-point, among the states within 0.1 eV of the edge.", "Spin–orbit coupling on its heavy atoms can change the masses markedly.", "The remaining notes are on the crystal's structure and ground state.", "The gap in r²SCAN+rVV10 is typically 20 to 30% too narrow, by our tests."], "caution": "The crystal's structure or ground state is in some doubt; see the notes after the results.", "structure": {"cell": {"a": 3.982, "c": 12.191}, "sites": [["Pb", "2a", 0, 0, 0], ["Pb", "2b", "1/3", "2/3", 0.2338], ["O", "2a", 0, 0, 0.1843], ["O", "2b", "1/3", "2/3", 0.05]], "relaxed_in": "r²SCAN+rVV10", "starting_structure": "a calculated one from the Alexandria database"}, "values": {"electron_mass_mₑ": 0.55, "electron_masses_by_direction_mₑ": {"in the ab plane": 0.6, "along c": 0.47}, "electron_density_of_states_mass_mₑ": 1.2, "effective_density_of_conduction_states_at_300_K_per_cm3": 3.2e+19, "conduction_bottom_at": "M", "distance_to_the_next_conduction_band_eV": 0.71, "hole_mass_mₑ": 1.3, "hole_masses_by_direction_mₑ": {"in the ab plane": 2.4, "along c": 0.66}, "hole_density_of_states_mass_mₑ": 1.6, "effective_density_of_valence_states_at_300_K_per_cm3": 4.9e+19, "valence_top_at": "Γ", "distance_to_the_next_valence_band_eV": 0.68}, "ground_state": {"method": "r²SCAN+rVV10", "program": "dft", "energy_above_hull_meV_per_atom": 87, "magnetic_order": "none"}, "notes_on_the_results": {"notes": ["The remaining notes are on the crystal's structure and ground state.", "The crystal lies 87 meV per atom above another structure of this formula, a measured one (COD 9012701) in space group P4/nmm."]}, "run_times": {"this_property": ["r²SCAN+rVV10 single point with band energies, 2 runs (8 atoms, 72 k-points): 8 s (bands at 20 k-points) and 13 s (bands at 48 k-points) on 4 vCPUs (AMD EPYC).", "r²SCAN+rVV10 single point with band energies, 4 runs (8 atoms, 72 k-points): from 7 s (bands at 165 k-points) to 10 s (bands at 320 k-points) on 16 vCPUs (AMD EPYC), summing to 35 s.", "BoltzTraP2, band interpolation and Boltzmann transport (8 atoms, 4 bands, 386 irreducible k-points): 36 s on 4 vCPUs (AMD EPYC).", "Together these used 13 vCPU-minutes."]}}